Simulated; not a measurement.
{"step": "SiH2CH2CHCH2* → SiHCH2CHCH2* + H*", "face": "δ-Ni₂Si(100)", "about": "Part of a network of reactions for the thermal atomic layer deposition of Ni2Si on itself. The slab was cut from the crystal at rev-vdW-DF2's lattice (a = 5.016, b = 3.715, c = 7.040 Å), and is 6.9 Å thick, with its lowest 44% of atoms held and Ni outermost. In rev-vdW-DF2 it had the lowest surface energy, by only 1 to 3%, of 57 endings of 9 low-index faces that aren't polar, each in its smallest cell, at chemical potentials midway between those of the film's equilibria with its two neighbouring solids. In rev-vdW-DF2's tests of this slab with Cl, CO and an adatom, a finer k-mesh than the energies' moved an energy of adsorption by up to 0.007 eV (0.5%), a wider cell (where the site was the same) by 0.009 eV (0.7%), and more held layers by 0.07 eV (5.0%), where the percentages are of those energies' mean size. The film is taken to be this form of the crystal, though it may grow in another, or be amorphous.", "method": "Plane-wave PAW DFT in our DFT code. rev-vdW-DF2 made the structures and vibrations, from starts that learned potentials proposed, and r²SCAN+rVV10, optB88-vdW and RPBE are single points on those structures. optB88-vdW is close kin to rev-vdW-DF2, so their agreement shows little, and RPBE has no dispersion, so it binds large fragments too weakly. A star marks what is adsorbed. Each fragment is alone in its cell on a clean face, where a film that grows is crowded and rough. Energies are electronic, with no zero-point energy unless they say so. The slab is Ni48Si24, with its lowest 32 atoms held, in a cell of 1.05 nm² by 22.5 Å, with a dipole correction. Its k-mesh is 2×2 shifted for structures and 3×3 for energies, which are extrapolated from a Gaussian smearing of 0.2 eV. Each energy had a search for lower electronic states. rev-vdW-DF2's also tested for a magnet, and the other methods have spin only where it found one. Wavenumbers are with the slab held still, so by the reduced mass the stretch of a bond to one of its atoms is too low, by up to about half where that atom is much the lighter. Reactants and products are each at their lowest found, and apart, from runs that aren't among those timed here. Atoms count as bonded within 1.22 times the sum of their covalent radii plus 0.1 Å, and hollows of different stacking aren't told apart.", "search": "The learned potential PET-MAD began 18 scans and 40 guesses with the bonds half made, and refined the lowest, which it also tried at 24 other places. Another learned potential climbed from 32 copies of the lowest tops. DFT tried 3 of the lowest paths, and a lower one may exist. Moves between sites and conformers are taken to be faster than the step. One calculator jumped between all these structures, which is the likely cause of any warning on its trajectory's energy.", "known_errors": ["Against 15 barriers of small molecules on Ru, Rh, Ir and NiAl, derived from measurements (three are those of functionals that match molecular beams, one of them RPBE), the mean absolute error was 0.41 eV (46% of the mean size) in rev-vdW-DF2, 0.50 (55%) in r²SCAN+rVV10, 0.35 (39%) in optB88-vdW and 0.16 (18%) in RPBE. On average rev-vdW-DF2 put the 7 from the gas 0.56 eV (77%) too low, the 5 splittings on the surface 0.29 eV (31%) too low and the 3 recombinations 0.28 eV (22%) too high. In rev-vdW-DF2, 29 differences between them of over 0.2 eV (0.87 on average) were 58% off, and 86% had the right sign. So rev-vdW-DF2 missed our pass mark (0.2 eV and 25%, with differences under 50% off and 85% right in sign). RPBE met it. Trends between faces are barely tested. No measured case had a halogen, a precursor or a large ligand, or was on Mo or a silicide.", "A random 162 steps were searched again on PET-MAD alone, about three times as hard and from another seed. In rev-vdW-DF2 its top was over 0.1 eV lower (about 14% of a typical barrier) in 24, and that much higher in 11. Only 10 of the lower ones were converged saddles that lead to the products, and those were at most 0.5 eV lower.", "As a test of the program alone, VASP made r²SCAN+rVV10 single points on the same structures for 1099 steps of smaller fragments without spin. Its barriers differed from our DFT code's by a mean 0.004 eV (0.6% of their mean size), and by at most 0.03."], "outcome": "The top is a saddle that was converged on DFT's forces, with a negative curvature along its mode. DFT relaxations from its two sides gave the structures before and after it. Those could stop at 0.05 eV/Å, so either may be a shelf and no true minimum.", "top_above_the_reactants_eV": {"rev-vdW-DF2": 0.4, "r²SCAN+rVV10": 0.45, "optB88-vdW": 0.43, "RPBE": 0.41, "range": "0.05 eV, 12% of their mean size (0.05 eV without RPBE)"}, "reaction_energy_eV": {"rev-vdW-DF2": 0.41, "r²SCAN+rVV10": 0.47, "optB88-vdW": 0.43, "RPBE": 0.38, "range": "0.09 eV, 21% of their mean size (0.06 eV without RPBE)", "signs": "agree"}, "rates": {"about": "By transition-state theory, at kT/h over the highest in free energy of the top and the two sides, with no tunnelling, diffusion or count of equivalent paths. Where two fragments meet, a constant is per site, and is to be multiplied by both coverages. The adsorbate's atoms vibrate harmonically on a rigid slab, with imaginary modes and those under 50 cm⁻¹ raised to that, which understates the entropy of what is loosely bound.", "°C": [200, 300, 400], "forward": {"rev-vdW-DF2_zero_point_change_to_the_top_eV": -0.07, "rev-vdW-DF2_prefactor_over_the_top_at_300_°C_per_s": "1.6e+13", "log10_rate_constant_per_s": {"rev-vdW-DF2": [9.4, 10.2, 10.8], "r²SCAN+rVV10": [8.8, 9.7, 10.4], "optB88-vdW": [9.2, 10.1, 10.6], "RPBE": [9.5, 10.2, 10.7], "range": [0.7, 0.5, 0.4], "range_without_RPBE": [0.6, 0.5, 0.4]}}, "backward": {"rev-vdW-DF2_zero_point_change_to_the_top_eV": -0.02, "rev-vdW-DF2_prefactor_over_the_top_at_300_°C_per_s": "7.5e+12", "log10_rate_constant_per_s": {"rev-vdW-DF2": [13.0, 13.1, 13.1], "r²SCAN+rVV10": [13.0, 13.1, 13.1], "optB88-vdW": [13.0, 13.1, 13.1], "RPBE": [12.7, 12.8, 12.8], "range": [0.3, 0.3, 0.3], "range_without_RPBE": [0.0, 0.0, 0.0]}}}, "in_rev-vdW-DF2": {"apart": {"SiH2CH2CHCH2*": "C to 1 Ni (×2); Si to 3 Ni and 2 Si; H to 1 Ni (×2)", "SiHCH2CHCH2*": "C to 1 Ni (×2); Si to 3 Ni and 3 Si; H to 1 Ni", "H*": "H to 2 Ni"}, "along_the_path": {"before": {"eV_against_the_top_on_the_structures_mesh": -0.39, "parting_Si9–H10_Å": 1.65, "bonded": "C to 1 Ni (×2); Si to 3 Ni and 2 Si; H to 1 Ni (×2)"}, "top": {"eV_against_the_top_on_the_structures_mesh": 0.0, "parting_Si9–H10_Å": 2.5, "bonded": "C to 1 Ni (×2); Si to 3 Ni and 2 Si; H to 1 Ni (×2)"}, "after": {"eV_against_the_top_on_the_structures_mesh": -0.14, "parting_Si9–H10_Å": 3.03, "bonded": "C to 1 Ni (×2); Si to 3 Ni and 2 Si; H to 2 Ni; H to 1 Ni"}}, "at_the_top": {"bonds_to_the_slab_Å": {"C1–Ni(s)": [2.04], "C4–Ni(s)": [2.15], "Si9–Ni(s)": [2.24, 2.27, 2.39], "Si9–Si(s)": [2.82, 2.85], "H10–Ni(s)": [1.51], "H11–Ni(s)": [1.64]}, "own_bonds_Å": {"C1–C4": 1.42, "C4–C6": 1.51, "C6–Si9": 1.92, "Si9–H11": 1.67}, "bader_charge_e": 0.02, "bader_charges_e": {"C1": -0.14, "C4": -0.11, "C6": -0.64, "Si9": 1.42}, "work_function_eV": {"clean": 4.95, "with_it": 4.47}, "d_band_centre_of_the_bonded_atoms_when_clean_eV": -1.55, "largest_move_of_a_slab_atom_Å": 0.64, "wavenumbers_cm-1": "448i 93 145 165 226 244 285 343 348 391 427 552 656 693 740 877 891 930 1025 1094 1112 1168 1202 1343 1370 1442 1476 1774 2903 2956 3010 3015 3097", "structure_Å": "C1 0.00 0.00 1.96; H2 0.24 -1.02 2.27; H3 -0.97 0.38 2.29; C4 1.06 0.92 1.77; H5 0.82 1.98 1.90; C6 2.51 0.54 2.03; H7 2.67 -0.53 1.85; H8 2.73 0.73 3.09; Si9 3.81 1.52 1.00; H10 6.27 1.89 1.25; H11 3.60 3.08 1.55; Ni(s) 0.12 0.27 -0.05; Ni(s) 3.79 1.45 -1.39; Si(s) 1.59 1.91 -0.71; Si(s) 4.36 -0.70 -0.69; Ni(s) 3.20 3.48 0.01; Ni(s) 5.80 1.03 0.10"}}, "run_times": ["a search for a fragment's poses with the learned potential PET-MAD (83 atoms): 444 s on 16 vCPUs (AMD EPYC).", "a search for a step's saddles with the learned potential PET-MAD (83 atoms): 761 s on 16 vCPUs (AMD EPYC).", "rev-vdW-DF2 search for a saddle and its ends in our DFT code, with the learned potential PET-MAD choosing the steps (83 atoms): 532 s on 16 vCPUs (AMD EPYC).", "rev-vdW-DF2 relaxation of a slab in our DFT code (72 atoms): 23 s on 16 vCPUs (AMD EPYC).", "rev-vdW-DF2 single point on a slab in our DFT code, with a search for lower electronic states, 3 runs (72 to 83 atoms): 21 to 677 s each on 16 vCPUs (AMD EPYC, Intel Xeon).", "r²SCAN+rVV10 single point on a slab in our DFT code, with a search for lower electronic states, 2 runs (72 to 83 atoms): 89 to 131 s each on 16 vCPUs (AMD EPYC).", "optB88-vdW single point on a slab in our DFT code, with a search for lower electronic states, 2 runs (72 to 83 atoms): 32 to 45 s each on 16 vCPUs (AMD EPYC).", "RPBE single point on a slab in our DFT code, with a search for lower electronic states, 2 runs (72 to 83 atoms): 26 to 61 s each on 16 vCPUs (AMD EPYC).", "searches for saddles and their ends with a learned potential, and not DFT (83 atoms): 16 s on one shared H100.", "rev-vdW-DF2 force constants of an adsorbate by finite differences in our DFT code, 2 runs (83 atoms): 447 to 558 s each on 16 vCPUs (AMD EPYC, Intel Xeon)."]}